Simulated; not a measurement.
{"material": "Fm-3m Rh₂P(100) on I4₁md NbAs(001)", "family": "joints between two conductors", "design": {"substrate": "NbAs", "film": "Rh2P", "fit": 1}, "method": "One abrupt interface between two stoichiometric slabs in vacuum, at 0 K, with the film strained to the substrate. Indices are on the axes of each space group's standard setting. Each crystal was relaxed beforehand in r²SCAN+rVV10 in VASP. The learned potential PET-MAD ranked its faces and endings, and with D3 chose the arrangement, and but for magnetic metals and some other magnets set the film's thinning and inner displacements and each slab's far face, which DFT holds as they are. On earlier builds of our DFT code (PAW, 480 eV, dipole correction), r²SCAN+rVV10 first relaxed up to 6 Å on each side of the interface, and the same atoms of each slab alone, for up to three pairs of endings. The reported pair is the one that then had the highest work of separation less the cost of its two cuts, which is the potential's less what the bare slabs gain in DFT. The (001) of NbAs is cut with its metal outermost. Wherever its bare slab's outer plane isn't yet wholly of As, the method starts that slab again with its outer bilayer slid and turned over, so that each Nb lies over an atom of As in the next bilayer, and each As over one of Nb. The film is then joined to the substrate again. PET-MAD, with D3, tries 48 placings of the two relaxed slabs as rigid bodies, and r²SCAN+rVV10 relaxes the best. That cell ends 0.21 J/m² below the first, so it's reported, and its positions from the learned potential are that placing's. In the reported joined cell, NbAs's outer plane is wholly of As. The other bare slab is the search's own, and may not be its lowest.", "check_against_measurements": {"summary": "The works were compared with published values for 30 pairs. The 6 pairs of solid elements, whose values rest on estimated surface energies, were 0.27 J/m² off (root mean square), but the 24 of a metal on a carbide, nitride or boride, mostly measured as liquid drops and then raised by 28% (the median by which the solid metals' calculated surface energies exceed their liquids' measured surface tensions), were 1.3 J/m² too high on average, and their differences hardly beat predicting none (1.15 against 1.26 J/m²). The work functions of 41 faces, nearly all of elements, were 0.31 eV off, and 0.11 eV too low on average. Works between other compounds, and the distance, are unchecked. About a fifth of the library was added after this comparison: most of its magnets, ordered alloys and semimetals, every crystal of over 24 atoms, and those with Pr, Nd or a noble gas.", "properties": {"work of separation": {"bar": "missed, with an error in a change of 1.18 J/m², against a bar of 0.45 and 1.44 for predicting no change", "least_change_taken_as_resolved": "1.45 J/m²"}, "contact potential": {"bar": "missed, with an error in a change of 0.41 eV, against a bar of 0.30 and 0.82 for predicting no change", "least_change_taken_as_resolved": "0.45 eV"}}}, "warnings": ["Nothing tests how far the two crystals would react in time, or whether this interface could be grown. Other faces, endings or oxygen contents can give very different values."], "caution": "Some of these results are doubtful; see the notes after them.", "substrate": {"formula": "NbAs", "space_group": "I4_1md", "lattice_lengths_A": [3.454, 3.454, 11.718], "face": "(001)", "cells_in_the_ending": 1, "outer_planes_before_relaxing": "Nb, As at 1.0 Å, Nb at 2.9 Å", "on_the_relaxed_bare_face": "each element's outermost atom lies at a depth of 0.0 Å for As and 1.0 Å for Nb", "bare_work_function_eV": 4.43}, "film": {"formula": "Rh2P", "space_group": "Fm-3m", "lattice_lengths_A": [5.498, 5.498, 5.498], "face": "(100)", "cells_in_the_ending": 1, "outer_planes_before_relaxing": "Rh₂, P at 1.4 Å, Rh₂ at 2.7 Å", "on_the_relaxed_bare_face": "each element's outermost atom lies at a depth of 0.0 Å for Rh and 1.2 Å for P", "note": "The lattice lengths are the unstrained crystal's, and the bare levels the strained film's.", "bare_work_function_eV": 4.72}, "fit": "4 cells of Rh₂P(100) on 5 of NbAs(001), with [01-1] along [2-10], in 59.6 Å² and 100 atoms; the film is strained by −0.7% and −0.7% in the plane and +0.4% along its normal", "values": {"work_of_separation_J_per_m2": 3.12, "shortest_distance_across_A": 2.35, "contact_potential_eV": 0.29}, "standard_errors": {}, "definitions": {"work_of_separation_J_per_m2": "The energy to part the interface into two relaxed slabs, with the film still strained.", "shortest_distance_across_A": "The shortest distance between an atom of the substrate and one of the film.", "contact_potential_eV": "The film's work function less the substrate's, on the bare faces that join."}, "search": ["the learned potential PET-MAD, with D3's dispersion, relaxed 32 placings of 2 pairs of endings, and has a work of separation of 5.29 J/m² for the first joined cell, against its own bare slabs", "NbAs ends, before relaxing and in one cell of its face, in Nb, As at 1.0 Å, Nb at 2.9 Å", "Rh₂P ends, before relaxing and in one cell of its face, in Rh₂, P at 1.4 Å, Rh₂ at 2.7 Å"], "other_endings": [], "bonding": "shortest distance across 2.35 Å (Rh–As, the film's atom first); contacts within 1.17 times their covalent radii and 0.7 Å of both atoms' shortest: Rh–As 26.8 per nm² at 2.35–2.82 Å, Rh–Nb 6.7 per nm² at 3.05–3.07 Å", "structure": {"cell_A": [[3.454, 6.907, 0.0], [-6.907, 3.454, 0.0], [0.0, 0.0, 38.4]], "symbols": "As Nb As Nb As Nb As Nb As Nb As Nb As Nb As Nb As Nb As Nb As Nb As Nb As Nb As Nb As Nb As Nb As Nb As Nb As Nb As Nb P Rh Rh P Rh Rh P Rh Rh P Rh Rh P Rh Rh P Rh Rh P Rh Rh P Rh Rh P Rh Rh P Rh Rh P Rh Rh P Rh Rh P Rh Rh P Rh Rh P Rh Rh P Rh Rh P Rh Rh P Rh Rh P Rh Rh P Rh Rh", "substrate_atoms": 40, "positions_from_the_learned_potential_A": [[-1.73, 5.17, 7.41], [-3.45, 3.45, 8.33], [-3.45, 5.17, 10.33], [-1.73, 3.45, 11.3], [-3.45, 3.45, 13.24], [-1.73, 5.17, 14.18], [1.73, 5.18, 16.99], [-3.45, 3.45, 15.99], [-1.73, 8.63, 7.41], [-3.45, 6.9, 8.33], [-3.45, 8.63, 10.33], [-1.73, 6.9, 11.3], [-3.45, 6.9, 13.24], [-1.73, 8.63, 14.18], [-1.73, 1.72, 16.99], [0.0, 3.45, 15.99], [-5.18, 5.17, 7.41], [-3.45, 10.35, 8.33], [0.0, 1.72, 10.33], [-5.18, 3.45, 11.3], [-3.45, 10.36, 13.24], [-5.18, 5.18, 14.18], [-5.18, 5.18, 16.99], [-3.45, 10.36, 15.99], [1.72, 5.17, 7.41], [0.0, 3.45, 8.33], [0.0, 5.17, 10.33], [-5.18, 6.9, 11.3], [0.0, 3.45, 13.24], [1.73, 5.18, 14.18], [-1.73, 5.18, 16.99], [0.0, 6.9, 15.99], [-1.73, 1.72, 7.41], [0.0, 6.9, 8.33], [0.0, 8.63, 10.33], [1.73, 6.9, 11.3], [0.0, 6.9, 13.24], [-1.73, 1.72, 14.18], [-1.73, 8.63, 16.99], [-3.45, 6.9, 15.99], [-3.45, 5.17, 30.99], [-5.18, 6.04, 29.77], [-2.58, 6.9, 29.77], [-6.04, 4.31, 28.38], [-4.31, 3.44, 27.01], [-5.18, 6.03, 27.01], [-3.45, 5.17, 25.64], [-5.18, 6.04, 24.26], [-4.31, 3.45, 24.26], [-6.04, 4.31, 22.89], [-4.31, 3.44, 21.52], [-1.72, 4.32, 21.52], [-3.45, 5.17, 20.12], [-4.95, 6.48, 18.89], [-4.76, 3.67, 18.88], [-1.72, 8.63, 30.99], [-3.45, 9.49, 29.77], [-4.31, 3.45, 29.77], [-4.31, 7.76, 28.38], [-2.59, 6.9, 27.01], [-3.45, 9.49, 27.01], [-1.72, 8.63, 25.64], [-3.45, 9.49, 24.26], [-2.59, 6.9, 24.26], [-4.31, 7.76, 22.89], [-2.59, 6.9, 21.52], [0.0, 7.76, 21.52], [-1.72, 8.63, 20.12], [-3.67, 9.05, 18.88], [-2.14, 6.68, 18.89], [0.01, 3.45, 30.99], [-1.72, 4.31, 29.77], [0.87, 5.17, 29.77], [-2.59, 2.58, 28.38], [-0.86, 1.72, 27.01], [-1.72, 4.31, 27.01], [0.0, 3.45, 25.64], [-1.72, 4.31, 24.26], [-0.86, 1.72, 24.26], [-2.59, 2.58, 22.89], [-0.87, 1.72, 21.52], [-5.18, 6.03, 21.52], [0.0, 3.45, 20.12], [-1.94, 3.87, 18.88], [-0.41, 1.5, 18.89], [1.73, 6.9, 30.99], [0.0, 7.76, 29.77], [-0.86, 1.72, 29.77], [-0.86, 6.04, 28.38], [0.87, 5.17, 27.01], [0.0, 7.76, 27.01], [1.73, 6.9, 25.64], [0.0, 7.76, 24.26], [0.87, 5.17, 24.26], [-0.86, 6.04, 22.89], [0.88, 5.17, 21.52], [-3.45, 9.5, 21.52], [1.73, 6.9, 20.12], [0.23, 8.21, 18.89], [0.42, 5.4, 18.89]], "relaxed_positions_A": [[-1.73, 5.17, 7.41], [-3.45, 3.45, 8.33], [-3.45, 5.17, 10.33], [-1.73, 3.45, 11.3], [-3.45, 3.44, 13.24], [-1.73, 5.18, 14.17], [1.74, 5.19, 16.9], [-3.46, 3.45, 16.0], [-1.73, 8.63, 7.41], [-3.45, 6.9, 8.33], [-3.45, 8.63, 10.33], [-1.73, 6.9, 11.3], [-3.45, 6.91, 13.24], [-1.73, 8.63, 14.2], [-1.74, 1.71, 16.9], [0.0, 3.45, 16.02], [-5.18, 5.17, 7.41], [-3.45, 10.35, 8.33], [0.0, 1.72, 10.33], [-5.18, 3.45, 11.3], [-3.45, 10.36, 13.24], [-5.17, 5.17, 14.17], [-5.16, 5.16, 16.92], [-3.45, 10.35, 15.99], [1.72, 5.17, 7.41], [0.0, 3.45, 8.33], [0.0, 5.17, 10.33], [-5.18, 6.9, 11.3], [0.0, 3.45, 13.26], [1.73, 5.18, 14.17], [-1.74, 5.19, 16.91], [-0.0, 6.9, 15.99], [-1.73, 1.72, 7.41], [0.0, 6.9, 8.33], [0.0, 8.63, 10.33], [1.73, 6.9, 11.3], [-0.0, 6.9, 13.24], [-1.73, 1.71, 14.17], [-1.72, 8.63, 17.04], [-3.45, 6.9, 16.0], [-3.45, 5.18, 30.93], [-5.18, 6.04, 29.7], [-2.58, 6.9, 29.7], [-6.04, 4.31, 28.32], [-4.31, 3.45, 26.94], [-5.18, 6.04, 26.94], [-3.45, 5.17, 25.58], [-5.18, 6.04, 24.2], [-4.31, 3.45, 24.2], [-6.04, 4.31, 22.84], [-4.3, 3.45, 21.46], [-1.72, 4.32, 21.45], [-3.45, 5.17, 20.04], [-4.94, 6.57, 18.79], [-4.72, 3.63, 18.78], [-1.72, 8.63, 30.93], [-3.45, 9.49, 29.7], [-4.31, 3.45, 29.7], [-4.31, 7.76, 28.32], [-2.59, 6.9, 26.94], [-3.45, 9.49, 26.94], [-1.72, 8.63, 25.58], [-3.45, 9.49, 24.2], [-2.59, 6.9, 24.2], [-4.32, 7.76, 22.84], [-2.6, 6.9, 21.46], [0.01, 7.75, 21.45], [-1.72, 8.63, 20.16], [-3.64, 9.08, 18.75], [-2.18, 6.71, 18.78], [0.01, 3.45, 30.93], [-1.72, 4.31, 29.7], [0.87, 5.18, 29.7], [-2.59, 2.58, 28.32], [-0.86, 1.72, 26.94], [-1.72, 4.31, 26.94], [0.0, 3.45, 25.58], [-1.72, 4.31, 24.2], [-0.86, 1.72, 24.2], [-2.58, 2.59, 22.83], [-0.87, 1.73, 21.45], [-5.18, 6.03, 21.45], [0.0, 3.45, 20.08], [-1.96, 3.78, 18.79], [-0.34, 1.48, 18.78], [1.73, 6.9, 30.93], [0.0, 7.76, 29.7], [-0.86, 1.72, 29.7], [-0.86, 6.04, 28.32], [0.87, 5.17, 26.94], [0.0, 7.76, 26.94], [1.73, 6.9, 25.58], [0.0, 7.76, 24.2], [0.87, 5.17, 24.2], [-0.85, 6.04, 22.84], [0.88, 5.17, 21.45], [-3.46, 9.5, 21.45], [1.73, 6.9, 20.03], [0.19, 8.18, 18.75], [0.34, 5.41, 18.78]], "largest_force_eV_per_A": 0.064}, "notes_on_the_results": {"warnings": ["The joined cell has rearranged, moving an atom of Nb in NbAs by 2.1 Å, and another search could end elsewhere.", "Alone, the slab of NbAs has rearranged, moving an atom of Nb by 2.1 Å, much as in the joined cell. Its bare levels are that slab's, and the work is measured against it.", "The new slab is one more start, and not a search of the face's reconstructions, and the second joined cell is one more placing. A lower joined cell would have a higher work, and could have another line-up and dipole. The comparison with measurements had each search's own bare slabs and joined cell, so it doesn't test a work that is found this way."]}, "run_times": ["structure search with the learned potential PET-MAD and D3 (100 atoms): 245 s on 16 vCPUs (AMD EPYC).", "r²SCAN+rVV10 relaxation of a slab in our DFT code, 3 runs (40 to 100 atoms): 76 to 244 s each on 16 vCPUs (Intel Xeon).", "r²SCAN+rVV10 single point of a slab in our DFT code, 3 runs (40 to 100 atoms): 35 to 264 s each on 16 vCPUs (Intel Xeon).", "r²SCAN+rVV10 single point of a slab in our DFT code, 2 runs (100 atoms): 97 to 201 s each on 16 vCPUs (AMD EPYC, Intel Xeon).", "r²SCAN+rVV10 single point of a slab in our DFT code, 3 runs (40 to 60 atoms): 56 to 76 s each on 8 vCPUs (AMD EPYC, Intel Xeon).", "r²SCAN+rVV10 relaxation of a slab in our DFT code (40 atoms): 36 s on 8 vCPUs (AMD EPYC).", "search of a film's placings with the learned potential PET-MAD and D3 (100 atoms): 63 s on 16 vCPUs (Intel Xeon).", "r²SCAN+rVV10 relaxation of a slab in our DFT code (100 atoms): 84 s on 16 vCPUs (AMD EPYC)."]}